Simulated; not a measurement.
{"formula": "Ga4SnSb2Se", "space_group": "I-42m", "property": "band gap", "method": {"name": "HSE06, without phonons or spin–orbit coupling, but for the values that name the coupling", "program": "dft"}, "notes": ["The change that spin–orbit coupling makes to the gap is from HSE06 made self-consistent with it.", "In our tests on 16 gaps under 4 eV, HSE06 with the coupling was 0.2 eV narrower than measured on average, and it can be 1 eV narrower in an ionic crystal.", "The remaining notes are on the crystal's structure and ground state.", "The ground state's two gaps alone don't show whether spin–orbit coupling has inverted the bands."], "structure": {"cell": {"a": 6.032, "c": 12.081}, "sites": [["Ga", "8i", 0.2473, 0.2473, 0.3778], ["Sn", "2a", 0, 0, 0], ["Sb", "4d", 0, 0.5, 0.25], ["Se", "2b", 0, 0, 0.5]], "relaxed_in": "r²SCAN+rVV10", "starting_structure": "a calculated one from the Alexandria database"}, "values": {"band_gap_eV": 0.67, "gap_type": "direct", "valence_top_at": "Γ", "conduction_bottom_at": "Γ", "least_direct_gap_eV": 0.67, "band_gap_with_spin_orbit_eV": 0.53, "least_direct_gap_with_spin_orbit_eV": 0.53}, "ground_state": {"method": "r²SCAN+rVV10", "program": "dft", "energy_above_hull_meV_per_atom": 47, "band_gap_eV": 0.35, "band_gap_with_spin_orbit_eV": 0.23, "magnetic_order": "none"}, "notes_on_the_results": {"on_the_method": {"known_error": "In our tests on 27 semiconductors to which it gave under 1 eV, HSE06 missed the measured gap by 0.2 eV on average."}}, "run_times": {"this_property": ["HSE06 single point with band energies (8 atoms, 75 k-points, bands at 2 k-points): 27 s on 16 vCPUs (AMD EPYC).", "HSE06+SOC single point (8 atoms, 75 k-points): 87 s on 16 vCPUs (AMD EPYC).", "HSE06+SOC single point with band energies (8 atoms, 75 k-points, bands at 3 k-points): 3.0 min on 32 vCPUs (AMD EPYC).", "Together these used 2.1 vCPU-hours."]}}